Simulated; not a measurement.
{"formula": "SrAu2Zn6", "space_group": "P4/mmm", "property": "Bader charges", "method": {"name": "r²SCAN, with Bader's analysis of the density", "program": "our DFT code", "known_error": "In our tests on over 100 crystals, our DFT code's and VASP's mean charges of an element differed by 0.01 e in the median, and by about 0.3 e at most, in perchlorates, where our DFT code's match a calculation with all the electrons."}, "notes": ["Sites are numbered by element in the order of the structure's list, and are given only where an element's atoms differ by 0.05 e or more.", "A Bader charge is not an oxidation state: in a salt it's usually smaller, and in an alloy it also counts how the atoms share the space.", "Our own script averages the atoms' charges, and gives any maximum of the density on a bond between two like atoms of a non-metal or metalloid to those atoms.", "Electrons between the atoms, as in an electride, count as an atom's unless the density has a maximum there.", "The values leave out spin–orbit coupling."], "values": {"mean_charges_e": {"Sr": 1.44, "Au": -0.99, "Zn": 0.09}, "charges_of_unlike_sites_e": {"Zn1": -0.15, "Zn2": 0.06, "Zn3": 0.16}, "mean_basin_volumes_Å3": {"Sr": 18.4, "Au": 26.5, "Zn": 15.2}}, "structure": {"cell": {"a": 4.203, "c": 9.19}, "sites": [["Sr", "1a", 0, 0, 0], ["Au", "2h", 0.5, 0.5, 0.1512], ["Zn", "1b", 0, 0, 0.5], ["Zn", "1d", 0.5, 0.5, 0.5], ["Zn", "4i", 0, 0.5, 0.3209]], "relaxed_in": "r²SCAN", "starting_structure": "a calculated one from the Alexandria database"}, "ground_state": {"method": "r²SCAN", "program": "our DFT code", "energy_above_hull_meV_per_atom": 72, "magnetic_order": "none"}, "run_times": {"this_property": ["Our DFT code, r²SCAN single point with Bader charges (9 atoms, 576 k-points): 31 s on 4 vCPUs (AMD EPYC)."]}}